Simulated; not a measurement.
{"formula": "RbBa2PuO6", "space_group": "P2_1/c", "property": "relaxed structure and formation energy", "method": {"name": "r²SCAN", "program": "dft", "known_error": "On compounds of Pa to Cm in our tests, with or without rVV10, it missed over 50 measured formation enthalpies by 0.07 to 0.08 eV per atom and 147 volumes by 2.2% on average."}, "notes": ["A learned potential took the relaxation's first steps, and DFT finished it. No distortion of lower symmetry was looked for, except any that an order of spins or orbitals brings, so the crystal may be unstable against one.", "The values with spin–orbit coupling rest on a further run, with no atom moved and the spins started along c. All the others leave it out. With Pa to Cm we haven't tested the coupling's effect on the formation energy against measurement, and it can differ much between functionals and between programs.", "The hull is built from a list of measured and predicted phases of these elements, in the same method. Most of those were relaxed by a learned potential and then loosely by DFT, which in a few left the potential's cell as it was.", "In our tests the cohesive energies of Th to Cm missed by up to 1 eV per atom.", "The density takes Pu's mass number as 244.", "A label such as O1 counts that element's sites, in the structure's order.", "The formation energy is relative to bcc Rb, bcc Ba, distorted δ-Pu (not its usual form, antiferromagnetic in r²SCAN, unlike the real metal) and O₂ molecules.", "Our list of phases has no other structure of this formula, so none was compared.", "A partly filled 5f shell has several states in r²SCAN, and a calculation can end in one that is up to 0.1 eV per atom above the lowest, with another gap and another ranking of the magnetic orders.", "The moments on plutonium are the spins alone, without the orbital moment, which opposes the spin and is usually as large or larger. The real moments on plutonium, and their order, may be quite different, or they may vanish.", "Plutonium has no stable isotope, so this crystal is radioactive.", "With spin–orbit coupling a gap in r²SCAN is usually too narrow, so it needn't be nearer the real one than the gap without.", "r²SCAN can choose the wrong magnetic order, or give one to a crystal that really has none."], "caution": "Some of these results are doubtful; see the notes after them.", "values": {"formation_energy_eV_per_atom": -2.736, "energy_above_hull_meV_per_atom": 0, "cohesive_energy_eV_per_atom": 5.25, "band_gap_eV": 2.2, "gap_is_direct": false, "least_direct_gap_eV": 2.34, "density_g_per_cm3": 6.28, "volume_Å3_per_atom": 18.53, "magnetic_order": "ferromagnetic", "kind_of_order_is_decided_in_this_method": false, "net_moment_μB_per_formula_unit": 1.0, "formation_energy_with_spin_orbit_eV_per_atom": -2.801, "band_gap_with_spin_orbit_eV": 1.59, "dimensions_of_bonding": 3, "is_polar": false, "nearest_neighbours_Å": {"Pu–O": 1.99, "Ba–O": 2.64, "Rb–O": 2.71}, "neighbours": {"Rb": "6 O (2 at 2.71, 2 at 2.83 and 2 at 2.88 Å) [RbO₆ octahedron, angles 79 to 101°]", "Ba": "7 O at 2.64 to 3.17 Å [1 more O at 3.60 Å]", "Pu": "6 O (2 at 1.99, 2 at 2.01 and 2 at 2.03 Å) [PuO₆ octahedron]", "O1": "1 Pu at 1.99 Å, 3 Ba (1 at 2.69, 1 at 3.01 and 1 at 3.17 Å) and 1 Rb at 2.71 Å", "O2": "1 Pu at 2.03 Å, 2 Ba at 2.67 and 2.81 Å and 1 Rb at 2.88 Å", "O3": "1 Pu at 2.01 Å, 2 Ba at 2.64 and 2.67 Å and 1 Rb at 2.83 Å"}, "shortest_distances_of_other_pairs_Å": {"Rb–Ba": 3.69, "Ba–Pu": 3.76}, "lowest_mixture_of_other_formulas": [{"formula": "Ba2PuO5", "space_group": "C2/c", "share_of_atoms": 0.64, "formation_energy_eV_per_atom": -3.04, "structure_is_from": "Alexandria"}, {"formula": "Rb5PuO6", "space_group": "C2/m", "share_of_atoms": 0.24, "formation_energy_eV_per_atom": -2.052, "structure_is_from": "Alexandria"}, {"formula": "BaO2", "space_group": "I4/mmm", "share_of_atoms": 0.12, "formation_energy_eV_per_atom": -2.087, "structure_is_from": "the Materials Project"}], "energy_above_that_mixture_meV_per_atom": -47}, "structure": {"cell": {"a": 6.255, "b": 6.626, "c": 10.819, "beta": 124.26}, "sites": [["Rb", "2a", 0, 0, 0], ["Ba", "4e", 0.2255, 0.0466, 0.7404], ["Pu", "2d", 0.5, 0, 0.5], ["O", "4e", 0.2016, 0.1609, 0.4637], ["O", "4e", 0.2582, 0.74, 0.91], ["O", "4e", 0.416, 0.0788, 0.2982]], "relaxed_in": "r²SCAN", "before_relaxation": {"source": "a calculated one from the Alexandria database", "space_group": "P2_1/c", "cell": {"a": 6.318, "b": 6.693, "c": 10.996, "beta": 124.16}, "sites": [["Rb", "2a", 0, 0, 0], ["Ba", "4e", 0.2241, 0.045, 0.7381], ["Pu", "2d", 0.5, 0, 0.5], ["O", "4e", 0.2014, 0.1602, 0.4649], ["O", "4e", 0.2588, 0.739, 0.9088], ["O", "4e", 0.4171, 0.0812, 0.3001]]}}, "notes_on_the_results": {"notes": ["The lowest orders that were compared lie within 1 meV per magnetic atom of each other, so in this method the crystal would order only below about 10 K, if at all, unless other pairs of spins couple more strongly.", "Through its 7 O, Ba shares edges with 3 Ba and 3 Pu, and corners with 4 Ba and 1 Pu. Through its 6 O, Pu shares edges with 6 Ba, and corners with 2 Ba. That count leaves out Rb.", "The relaxed crystal is itself among the listed phases, one from Alexandria.", "The magnetic order is undecided, since the lowest states are too close to rank with confidence.", "The gap depends on the order: in r²SCAN and on the same k-points, another state, with opposed spins and no net moment, has a gap that is 0.06 eV wider.", "The band gap runs from the top of the valence bands at Γ in the minority spin to the bottom of the conduction bands at the zone-boundary point k = (0, 0.5, 0.5) in the other. The least direct gap within one spin lies at Γ. r²SCAN puts the filled 5f levels of plutonium too high and the empty ones too low, so the real gap may be much wider than r²SCAN's, as it was by 1.5 to 2 eV in our tests of three dioxides. Here k is in the reciprocal axes of the conventional cell."]}, "run_times": {"relaxation_and_ground_state": ["The learned potential PET-OMat, first guess at the structure, which DFT may not use (20 atoms): 12 s on 4 vCPUs (AMD EPYC).", "r²SCAN single point, 6 runs (20 atoms, 24 k-points): from 22 s (light settings) to 1.8 min (spin-polarised) on 4 vCPUs (Intel Xeon), summing to 5.9 min.", "r²SCAN single point, 17 runs (spin-polarised): from 23 s (20 atoms, 24 k-points, light settings) to 2.2 min (40 atoms, 12 k-points, light settings) on 16 vCPUs (Intel Xeon), summing to 18 min.", "r²SCAN relaxation (20 atoms, 24 k-points, spin-polarised, 7 steps): 1.8 min on 16 vCPUs (Intel Xeon).", "r²SCAN single point with band energies, 3 runs (20 atoms, spin-polarised): from 38 s (24 k-points, bands at 16 k-points) to 1.9 min (96 k-points, bands at 54 k-points) on 16 vCPUs (Intel Xeon), summing to 4.4 min.", "r²SCAN+SOC single point with band energies, 2 runs (20 atoms, 24 k-points): 82 s (bands at 16 k-points) and 11 min (with a search for the band edges over many further k-points) on 16 vCPUs.", "Together these used 10 vCPU-hours."]}}